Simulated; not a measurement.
{"formula": "LaCuMnSe3", "space_group": "P2_1/m", "property": "refractive index and optical absorption", "method": {"name": "r²SCAN by independent particles, moved to HSE06's gap, without excitons, local fields, phonons or spin–orbit coupling", "program": "dft", "known_error": "We have no test on magnets, and in our tests on 54 other crystals with direct gaps over 1.2 eV, it missed the refractive index measured below the gap by 3% on average."}, "notes": ["In a magnet one shift for all transitions is crude, and those within an ion's own shell, which colour many such crystals, are missing. r²SCAN misplaces the f levels of La, so the transitions from or to them are unreliable.", "The onsets share the error of HSE06's gap. In our tests on 44 magnetic insulators of 3d metals, HSE06 missed the measured gap, mostly an edge of absorption, by 0.7 eV on average, and was usually too wide.", "The remaining notes are on the crystal's structure and ground state.", "r²SCAN can choose the wrong magnetic order, or give one to a crystal that really has none."], "caution": "Some of these results are doubtful; see the notes after them.", "values": {"refractive_index_at_long_wavelengths": 2.85, "electronic_permittivity": 8.11, "refractive_index_at_589_nm": 3.23, "refractive_index_at_589_nm_by_polarisation": {"nearly perpendicular to the bc plane": 3.19, "at 6° from b": 3.24, "at 8° from c": 3.27}, "birefringence_at_long_wavelengths": 0.112, "birefringence_at_589_nm": 0.086, "abbe_number": null, "onset_of_direct_absorption_at_1_per_μm_eV": 1.94, "onset_above_band_gap_eV": 0.39, "onset_of_direct_absorption_at_10_per_μm_eV": 2.78, "direct_absorption_at_589_nm_per_μm": 1.9, "efficiency_of_an_ideal_solar_cell_0.5_μm_thick_by_direct_absorption_percent": 19.6}, "structure": {"cell": {"a": 7.999, "b": 4.011, "c": 8.756, "beta": 103.53}, "sites": [["La", "2e", 0.1911, 0.25, 0.244], ["Cu", "2e", 0.0772, 0.25, 0.5791], ["Mn", "2e", 0.6646, 0.25, 0.1546], ["Se", "2e", 0.1014, 0.25, 0.8641], ["Se", "2e", 0.5657, 0.25, 0.8433], ["Se", "2e", 0.7589, 0.25, 0.4765]], "relaxed_in": "r²SCAN", "starting_structure": "a calculated one from the Alexandria database"}, "ground_state": {"method": "r²SCAN", "program": "dft", "energy_above_hull_meV_per_atom": 24, "magnetic_order": "antiferromagnetic"}, "notes_on_the_results": {"notes": ["Every transition is moved up by 0.57 eV, which makes the least direct gap 1.60 eV, as in HSE06. The band gap in HSE06 is 1.54 eV, and without phonons nothing is absorbed between the two.", "The transition across r²SCAN's least direct gap is weak: its Kane energy 2|p|²/m is 0.09 eV, as a mean over polarisations. The first transition at that point whose mean Kane energy is 1 eV or more lies 1.40 eV higher.", "Direct absorption that is under 1 per μm, but can still matter in a thick piece, begins at the least direct gap of 1.60 eV.", "Some polarisation reaches 1 per μm at 1.87 eV, and at 2.10 eV all of them do, a spread of 0.22 eV. The first polarisation lies along b and the last at 38° from c, 90° apart.", "Up to 9 eV, the mean ε₂, smoothed, has a peak of 9.5 at 5.8 eV.", "Light of 589 nm lies above the direct gap, so the index there is the real part of a complex one, which we haven't tested and which can change fast with the wavelength. The mean index rises by 0.2580 from 656 to 486 nm, for an Abbe number of 8.7, which doesn't count, since the crystal absorbs at or near those wavelengths.", "Sunlight (AM1.5G) offers 27.5 mA/cm² above the band gap of 1.54 eV, of which a film 500 nm thick on a mirror, with no reflection at its front, absorbs 17.3 by direct transitions. With only the radiative loss of a perfect absorber with that gap, a film's efficiency would be 19.6%.", "The remaining notes are on the crystal's structure and ground state.", "Without a U, the gap in r²SCAN of a compound with moments on an open d shell can be several times too narrow."]}, "run_times": {"this_property": ["HSE06 single point with band energies (24 atoms, 18 k-points, bands at 6 k-points, spin-polarised): 1.7 min on 32 vCPUs (AMD EPYC).", "r²SCAN single point with independent-particle optics, 2 runs (24 atoms, 80 k-points, spin-polarised): 1.7 min (1 k-point for the optics, 103 empty bands) and 2.1 h (170 empty bands) on 16 vCPUs (AMD EPYC).", "Together these used 35 vCPU-hours."]}}